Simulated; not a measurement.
{"formula": "Ba2Ni", "space_group": "P6_3mc", "property": "relaxed structure and formation energy", "method": {"name": "r²SCAN+rVV10", "program": "dft", "known_error": "On layered crystals in our tests, it missed measured formation enthalpies by 0.08 eV per atom and volumes by 1.9% on average. Its competing phases and elements may have used any of our builds. Put on one zero, their energies agreed within 0.13 meV per atom in nine of ten, but about one magnetic run in fifty ended in another state."}, "notes": ["A learned potential took the relaxation's first steps, and DFT finished it. No distortion of lower symmetry was looked for, except any that an order of spins or orbitals brings, so the crystal may be unstable against one.", "The hull is built from a list of measured and predicted phases of these elements, in the same method. Most of those were relaxed by a learned potential and then loosely by DFT, which in a few left the potential's cell as it was.", "In our tests the cohesive energies of 22 transition metals missed by 0.4 eV per atom on average, and a compound carries its elements' errors in proportion.", "The states at the Fermi level are averaged over about 0.1 eV.", "A label such as Ba1 counts that element's sites, in the structure's order.", "The formation energy is relative to bcc Ba and ferromagnetic fcc Ni."], "caution": "Some of these results are doubtful; see the notes after them.", "values": {"formation_energy_eV_per_atom": 0.111, "energy_above_hull_meV_per_atom": 111, "cohesive_energy_eV_per_atom": 3.01, "band_gap_eV": 0.0, "states_at_fermi_level_per_eV_per_atom": 0.45, "unenhanced_sommerfeld_coefficient_mJ_per_K2_per_mol_of_atoms": 1.06, "density_g_per_cm3": 4.44, "volume_Å3_per_atom": 41.54, "magnetic_order": "none", "dimensions_of_bonding": 2, "is_polar": true, "nearest_neighbours_Å": {"Ba–Ni": 3.05}, "neighbours": {"Ba1": "3 Ni at 3.05 Å", "Ba2": "3 Ni at 3.05 Å", "Ni": "6 Ba at 3.05 Å [octahedron, angles 87 to 93°]"}, "lowest_mixture_of_other_formulas": [{"formula": "Ba", "share_of_atoms": 0.667}, {"formula": "Ni", "share_of_atoms": 0.333}], "energy_above_that_mixture_meV_per_atom": 111}, "structure": {"cell": {"a": 4.441, "c": 14.592}, "sites": [["Ba", "2a", 0, 0, 0], ["Ba", "2b", "1/3", "2/3", 0.2268], ["Ni", "2b", "1/3", "2/3", 0.6133]], "relaxed_in": "r²SCAN+rVV10", "before_relaxation": {"source": "a calculated one from the Open Quantum Materials Database", "space_group": "P6_3mc", "cell": {"a": 4.499, "c": 14.46}, "sites": [["Ba", "2a", 0, 0, 0], ["Ba", "2b", "1/3", "2/3", 0.232], ["Ni", "2b", "1/3", "2/3", 0.6158]]}}, "notes_on_the_results": {"notes": ["The strongest bonds, judged by their lengths, form layers, and the shortest contact between those is Ba–Ba at 4.74 Å.", "Another structure of this formula, one from Alexandria in space group C2/m, lies 69 meV per atom below the crystal. That structure has a formation energy of 0.042 eV per atom and 43.1 Å³ per atom, and is listed with 6 atoms in its primitive cell. On its own mesh of k-points, that structure's gap is zero in r²SCAN+rVV10.", "No lower state came from starting with parallel spins."]}, "run_times": {"relaxation_and_ground_state": ["The learned potential PET-OMat, first guess at the structure, which DFT may not use (6 atoms): 10 s on 4 vCPUs (Intel Xeon).", "r²SCAN+rVV10 single point, 4 runs (6 atoms): from 8 s (192 k-points, light settings) to 28 s (50 k-points, spin-polarised) on 4 vCPUs (Intel Xeon), summing to 79 s.", "r²SCAN+rVV10 relaxation, 2 runs (6 atoms): 17 s (243 k-points, 6 steps) and 17 s (484 k-points, 5 steps) on 16 vCPUs.", "r²SCAN+rVV10 single point with band energies (6 atoms, 243 k-points, bands at 101 k-points): 14 s on 16 vCPUs (Intel Xeon).", "Together these used 19 vCPU-minutes."]}}